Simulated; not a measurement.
{"formula": "KTlOs2O8", "space_group": "C2/m", "property": "band gap", "method": {"name": "HSE06, without phonons or spin–orbit coupling", "program": "dft", "known_error": "We have no test on such magnets, and in our tests on 44 magnetic insulators of 3d metals HSE06 missed the measured gap by 0.7 eV on average."}, "notes": ["In our tests on eight semiconductors of Ru or Ir, HSE06's gaps were 0.3 eV wider than measured on average, and r²SCAN's were the nearer in six.", "Spin–orbit coupling, which is left out, may narrow this gap.", "In our tests on 202 insulators with thallium, it took 0.15 eV off the gap in the median, and up to 1.0.", "An atomic sphere holds only a third to three quarters of a 4d or 5d ion's spin.", "Coordinates of k are in the reciprocal axes of the conventional cell.", "The remaining notes are on the crystal's structure and ground state.", "r²SCAN can choose the wrong magnetic order, or give one to a crystal that really has none."], "caution": "Some of these results are doubtful; see the notes after them.", "structure": {"cell": {"a": 10.564, "b": 6.218, "c": 8.141, "beta": 90.04}, "sites": [["K", "2a", 0, 0, 0], ["Tl", "2c", 0, 0, 0.5], ["Os", "4i", 0.3378, 0, 0.1784], ["O", "4i", 0.1823, 0, 0.2505], ["O", "4i", 0.3557, 0, 0.9666], ["O", "8j", 0.096, 0.2589, 0.754]], "relaxed_in": "r²SCAN", "starting_structure": "a calculated one from the Alexandria database"}, "values": {"band_gap_eV": 1.77, "gap_type": "direct", "valence_top_at": "zone-boundary point k = (0.5, 0.5, −0.5)", "conduction_bottom_at": "zone-boundary point k = (0.5, 0.5, −0.5)", "least_direct_gap_eV": 1.77, "band_gap_with_spin_orbit_eV": null, "sizes_of_the_largest_moments_within_atomic_spheres_μB": {"Os": 0.31, "O": 0.11}}, "ground_state": {"method": "r²SCAN", "program": "dft", "energy_above_hull_meV_per_atom": 80, "band_gap_eV": 0.51, "band_gap_with_spin_orbit_eV": 0.47, "magnetic_order": "antiferromagnetic"}, "notes_on_the_results": {"notes": ["HSE06 can hold up moments and open a false gap in a compound of a 4d or 5d metal that is really a metal, as many ruthenates and molybdates are.", "HSE06 with spin–orbit coupling isn't set up here for magnets. The change that the coupling makes in r²SCAN would leave a gap of 1.72 eV, but what it does to this partly filled shell there needn't hold in HSE06.", "The remaining notes are on the crystal's structure and ground state.", "The crystal's relaxation began in space group P-3m1 with 12 atoms in the primitive cell, and didn't keep that symmetry.", "Against the structure on which the magnetic orders were first compared, the lowest one's relaxation strains the crystal by up to 2.2% and shifts atoms by up to 0.24 Å."]}, "run_times": {"this_property": ["HSE06 single point with band energies (12 atoms, 36 k-points, bands at 5 k-points, spin-polarised): 48 s on 16 vCPUs (Intel Xeon)."]}}